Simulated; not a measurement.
{"material": "amorphous Ti₆₃Nb₃₀Ta₇ oxide", "nominal_atomic_percent": {"Nb": 9.42, "O": 68.6, "Ta": 2.2, "Ti": 19.78}, "how_its_cells_were_made": "The learned potential PET-MAD-S 1.6 cooled 6 melts of about 102 atoms (starting temperature 3200 to 3700 K) at 70 to 81 K/ps, with its pressure corrected to DFT's, to 45% of their starting temperature, and then to 300 K in a few ps. VASP, in r²SCAN+rVV10 without spin, then relaxed each glass's atoms and volume at 0 K. Springs kept the hot anions from pairing. So fast a quench leaves more disorder than a real glass has, and the composition may really crystallise or unmix.", "cells": 6, "density": {"method": "The volume that VASP's r²SCAN+rVV10 gave after the learned potential's quench.", "known_error": "It was 4% from the measured density (root mean square) in 45 oxide glasses and dense films.", "g_per_cm3": 4.62}, "thermal_conductivity": {"method": "Calculated by the harmonic theory of Allen and Feldman, in r²SCAN+rVV10 without spin, by our plane-wave PAW DFT code. That relaxed each cell's atoms again at its volume, to 0.003 eV/Å, and found its force constants by perturbation theory, at 500 eV and Γ. They were interpolated to 4×4×4 wavevectors, with the long-ranged forces of the Born charges. A mode's diffusivity sums its couplings to the others by the heat flux, and we gave that sum's delta function a Gaussian's standard deviation of 1.2 meV, which is four spacings of the lower half of the modes. The modes have Bose–Einstein statistics, and the structure is frozen at every temperature. Anharmonicity, the long free paths of sound waves, any electrons' heat and a film's interfaces are left out.", "known_error": "It usually reads low, and it failed its check on films. For about 55 bulk oxide glasses at room temperature, it gave a median 0.8 of the measured value, and 0.65 to 1.1 for eight in ten. About a quarter of those were measured as diffusivities, which we multiplied by our own heat capacities. For 19 oxide and nitride films the median was 0.8 too, but that range was 0.5 to 1.6, and it predicted the changes between one laboratory's films no better than assuming none. In–Zn and In–Ga–Zn oxides read 0.45 to 0.75, and no oxide of Hf or Zr could be checked. Other temperatures are nearly unchecked, and the cold values can be much lower still, as Si₃N₄'s was at 100 K.", "numerical_tests": "In tests on three to fourteen oxide cells each, other k-points, a higher cutoff or HSE06 moved the value at 300 K by under 2%. Twice the atoms moved Al₂O₃'s by 2%, and SiO₂'s by −1 ± 8%. VASP's force constants, with our own sum, agreed within 3% in two cells.", "cautions": ["Some of these results are doubtful; see the notes after them."], "at_300_k_w_per_m_k": 1.04, "its_standard_error_over_the_cells": 0.009, "by_cell_at_300_k_w_per_m_k": {"1": 1.05, "2": 1.02, "3": 1.03, "4": 1.01, "5": 1.07, "6": 1.05}, "thermal_diffusivity_at_300_k_mm2_per_s": 0.412, "by_temperature_w_per_m_k": {"100 K": 0.481, "150 K": 0.693, "200 K": 0.848, "250 K": 0.959, "300 K": 1.04, "400 K": 1.14, "500 K": 1.2, "600 K": 1.24}, "notes_on_the_results": {"cautions": ["In cell 2, some interpolated modes away from Γ are imaginary, and are left out.", "In cell 2, halving or doubling the Gaussian changes the value at 100 K by 11%."]}}, "minimum_thermal_conductivity": {"method": "Cahill and Pohl's formula, for comparison, with the speeds of sound from Voigt's averages of VASP's r²SCAN+rVV10 elastic constants. For those a learned potential proposed how the ions follow a strain.", "known_error": "For about 75 oxides and nitrides, the value at 300 K was a median 1.0 times the measured one, and 0.7 to 1.6 for eight in ten. Such cells' Young's moduli average about a fifth under the measured ones, so the speeds are probably a tenth low.", "longitudinal_and_transverse_speeds_km_per_s": [5.64, 2.94], "at_300_k_w_per_m_k": 1.1, "at_high_temperature_w_per_m_k": 1.2}, "thermodynamics": {"method": "Our harmonic sums over the same r²SCAN+rVV10 modes of our DFT code, at constant volume.", "known_error": "They weren't checked against measurements. They leave out anharmonicity, expansion, the glass transition and the configurational entropy.", "heat_capacity_j_per_g_k": {"100 K": 0.203, "150 K": 0.323, "200 K": 0.419, "250 K": 0.492, "300 K": 0.546, "400 K": 0.616, "500 K": 0.657, "600 K": 0.682}, "vibrational_entropy_at_300_k_j_per_k_and_mole_of_atoms": 17.7, "zero_point_energy_mev_per_atom": 74.0}, "vibrations": {"method": "Our sums over the same harmonic r²SCAN+rVV10 modes and Allen–Feldman diffusivities of our DFT code, with the cells pooled. A participation ratio is 1 where all atoms share a mode's energy equally.", "known_error": "They weren't checked against measurements. In four cells of various glasses, VASP's wavenumbers agreed within about 5 cm⁻¹ (root mean square). So small a cell describes the lowest band poorly, and overstates a localised mode's participation ratio.", "columns": ["per cent of the modes", "their mean diffusivity in mm²/s", "per cent of the conductivity at 300 K", "their mean participation ratio at Γ", "per cent of the infrared intensity at Γ, by the Born charges of every cell"], "by_wavenumber_per_cm": {"0 to 50": [1.1, 1.289, 4.8, 0.23, 0.1], "50 to 100": [5.0, 0.649, 10.6, 0.29, 0.7], "100 to 150": [7.3, 0.52, 12.3, 0.37, 1.7], "150 to 200": [8.5, 0.471, 12.6, 0.44, 3.4], "200 to 250": [9.1, 0.428, 11.7, 0.46, 5.8], "250 to 300": [8.8, 0.406, 10.3, 0.47, 8.8], "300 to 350": [8.0, 0.384, 8.4, 0.46, 10.3], "350 to 400": [7.3, 0.351, 6.6, 0.43, 8.8], "400 to 450": [7.3, 0.306, 5.3, 0.4, 9.2], "450 to 500": [6.8, 0.29, 4.3, 0.38, 8.9], "500 to 550": [6.0, 0.287, 3.4, 0.36, 9.7], "550 to 600": [5.5, 0.269, 2.7, 0.32, 10.0], "600 to 650": [4.8, 0.271, 2.1, 0.3, 7.8], "650 to 700": [3.6, 0.225, 1.2, 0.27, 5.2], "700 to 750": [2.0, 0.267, 0.7, 0.24, 2.3], "750 to 800": [2.3, 0.382, 1.0, 0.28, 1.8], "800 to 850": [2.6, 0.336, 0.9, 0.25, 1.9], "850 to 900": [2.0, 0.29, 0.5, 0.21, 1.7], "900 to 950": [1.6, 0.271, 0.4, 0.12, 1.4], "950 to 1000": [0.6, 0.153, 0.1, 0.07, 0.4]}}, "dielectric_response": {"method": "Perturbation theory in r²SCAN+rVV10 by our DFT code, on a shifted 2×2×2 mesh, with the ions' part from the harmonic modes at Γ. One soft mode can dominate that part in a cell, so these are medians over every cell.", "known_error": "These weren't themselves checked against measurements. In 356 oxide cells both constants were a median 2% above those of a method in VASP, whose static constant erred by about 25% against measured oxides. That one was 1.6 to 1.8 times too high for five of nine films with much La or Zr, and only 0.4 to 0.6 of the four highest measured constants, those of Nb₂O₅, SrTa₂O₆, LaLuO₃ and a bismuth borate.", "electronic_dielectric_constant": 5.42, "static_dielectric_constant": 29.2, "mean_born_charges_e": {"Nb": 6.47, "O": -2.64, "Ta": 6.79, "Ti": 5.39}}, "run_times": ["r²SCAN+rVV10 relaxation, perturbation theory with a field and Allen–Feldman sums in our DFT code, 6 runs (102 atoms): 555 to 639 s each on 16 vCPUs (AMD EPYC)."]}